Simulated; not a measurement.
{"property": "capture of carriers at a defect's level", "host": "wurtzite AlN", "formula": "AlN", "space_group": "P6_3mc", "defect": "Y on a site of Al next to Zn on a site of Al", "symbol": "Y_Al–Zn_Al", "level": "(0/-1)", "series": ["Capture at the levels of Y_Al–Zn_Al in wurtzite AlN", "Capture at the (0/-1) level of Y_Al in wurtzite AlN, alone and with a neighbouring defect", "Capture at the (0/-1) level of Zn_Al in wurtzite AlN, alone and with a neighbouring defect"], "method": "Every value is calculated by DFT, and not measured, in our plane-wave PAW DFT code. Each is under its method's name: the screened hybrid HSE06; DD-r²SCAN, which is r²SCAN with a share of 1/ε∞ = 0.236 of unscreened exact exchange; the middle-range hybrid HISS; or plain r²SCAN, whose gap is too narrow. The cell has 160 sites, on r²SCAN's lattice, with one mean-value k-point and smooth cutoffs centred on 480 eV (HSE06 and HISS) and 510 eV (DD-r²SCAN and r²SCAN). Each charge's start came from a search of many sites, shapes and spins in r²SCAN and HSE06, on an earlier build. HSE06 relaxed those starts. To find two states that a downhill path joins, one charge's structure is then given the other charge and relaxed. Each method relaxed both states at those spins, and followed each along the line through the minima, with closed shells kept unpolarised. Lower electronic states were searched for at both minima's structures, and not at the other points. The points take a looser SCF tolerance than the default, which moved a test's energy by under 0.2 meV. Where the carrier leaves its orbital on the defect, the difference of the two curves is extended as a straight line. Levels have Kumagai and Oba's correction (Phys. Rev. B 89, 195205), and count from that method's own band edges. The ions beyond the cell are added, as a second vibration that a point charge displaces, to the relaxation energies, Huang–Rhys factors, light, barriers and cross-sections. Cross-sections follow Alkauskas, Yan and Van de Walle (Phys. Rev. B 90, 075202), on each method's anharmonic curves. All take HSE06's electron–phonon coupling with the bands within 26 meV of the edge, uncorrected for the cell's charge, and a point charge's Sommerfeld factor at HSE06's harmonic mean mass. That analysis is by our own code. There is no spin–orbit coupling, dispersion term, vibrational entropy or narrowing of the gap by vibrations.", "lab_check": {"result": "This kind missed most of the marks that were set before it was compared with measurements. Only its levels passed. The figures are HSE06's, mostly for Si, Ge and GaN, and no gate oxide or silicon nitride was checked.", "levels": "Passed in HSE06 and DD-r²SCAN, and missed in the other two. 55 of 57 were found, and missed by 0.13 eV on average (10% of the gap), and by up to 0.67. DD-r²SCAN's missed by 0.13, HISS's by 0.18 and r²SCAN's by 0.28. Differences within a host missed by 0.14 eV, which is 90% of their mean size, though those over 0.2 eV had the right sign in 93% of pairs. The only three in oxides (Ga₂O₃ and ZnO) were all about 0.4 eV too shallow (34 to 71% of their depth). HSE06's gaps of GaN and AlN are 8% too narrow, and the other hybrids' 5 to 16% too wide. Oxides' gaps may be further off.", "relaxation_energies": "Missed. 20 were too large by 0.17 eV on average (53% of the measured mean), as an offset and not a factor, and the other hybrids' were larger still. In GaN about 0.07 eV of that comes from how the measured ones are defined. Changes within a host were good to 28%, and those over 0.1 eV had the right sign in 96% of pairs. Ten phonon energies were 37% too low, largely as they leave out the ions beyond the cell.", "light": "Missed. All 16 energies were too low, by 0.45 eV on average (17%; DD-r²SCAN's missed by 12% and HISS's by 11%) and by up to 1.3 in ZnO, though changes over 0.2 eV within a host all had the right sign. Ten widths in GaN were within 11% on average, but their order was unreliable.", "cross_sections": "Missed badly. 30 of 44 got a value. The 16 that release under three times their relaxation energy were off by a median factor of 10, and by up to 10⁵. The other 14 were off by a median factor of about 6,000, and by up to 10¹⁰ or more, nearly all too low, as were all 7 at attractive centres.", "barriers": "Missed. The cross-sections' own had a value for only 11, which missed by 0.02 eV on average, or as much as their size. Of the 16 classical barriers on the curves, 8 were under 0.1 eV, and the rest were 0.12 to 2.3 eV. So a high barrier or a small cross-section here doesn't show that the real capture is slow."}, "known_error": "A random sample, of 69 levels of 25 defects, was repeated in HSE06 in a cell about twice as large, at one k-point. In gaps over 2 eV the levels moved by 0.3% of the gap on average, the relaxation energies by 1.5% of their mean and the barriers by 5% of theirs. In narrower gaps those were 1.3%, 7% and 27%, the last mostly in a few cases. Cross-sections typically moved under twofold, but at worst by over 10⁵ (in Ge). By the later, fuller set of those repeats, about one in nine distances between the minima, and one in seven Huang–Rhys factors, moved by 10% or more. Searching 26 crossings in all coordinates changed their barriers by about 20% of their mean, and lowered 5 by over 0.1 eV. In a small cell, VASP's HSE06 repeated 172 sums of the two relaxation energies to 0.3% of their mean in the wider gaps, and to 0.5% in the narrower. In one more it ended in another electronic state, and was 55% higher. A barrier that rests on an extended curve is rough. Searching 61 defects again, with three times the random moves, found a lower state at 7 of their 183 stable charges (4%).", "definitions": "Q is the mass-weighted distance along the straight line from the higher charge's minimum (x = 0) to the lower's (x = 1). A charge's relaxation energy is its energy at the other's structure above its own minimum. Its phonon energy is from the cell's curvature along Q about that minimum, and its Huang–Rhys factor counts the phonons in its relaxation. A barrier on the curves is the least classical energy at which the two states meet, with the carrier at its band's edge. Tunnelling or a crossing off the line can make a real activation energy far lower, and a repulsive centre's field adds to it. Marcus's is (released − λ)²/4λ, for the mean relaxation energy λ, where the two are within twofold. A capture is inverted if it releases more than the final charge's relaxation energy. Light's energies are vertical ones, between the level and that band's edge. They're given where they lie in the gap and both charges keep the carrier on the defect, and don't show that it glows. A width is at half height, for a Gaussian. It takes one vibration along the line for all those in the cell, and so is narrower than they would give wherever soft and stiff ones both take part. A cross-section is for direct capture by many phonons alone, into one final structure, and is the coefficient over √(3kT/m), with the density-of-states mass. It leaves out capture through excited or hydrogen-like states, other vibrations, Auger capture and light, so a real one can be far larger. The carrier is taken to be in its band, though many oxides trap holes by themselves. A host's atom between the sites, with an empty site beside it, has sometimes just swung aside by about 1 Å, with its bonds whole. A small v is a vacancy.", "band_gap_eV": {"HSE06": 5.59, "DD-r²SCAN": 6.65, "HISS": 6.62, "r²SCAN": 4.91}, "level_above_valence_band_eV": {"HSE06": 1.08, "DD-r²SCAN": 1.59, "HISS": 1.47, "r²SCAN": 0.75}, "distance_between_the_minima_u½Å": {"HSE06": 1.62, "DD-r²SCAN": 1.74, "HISS": 1.79, "r²SCAN": 1.35}, "longest_move_of_an_atom_Å": {"HSE06": 0.15, "DD-r²SCAN": 0.15, "HISS": 0.15, "r²SCAN": 0.14}, "part_of_each_relaxation_energy_from_ions_beyond_the_cell_eV": 0.2, "states": [{"charge": 0, "net_spin_μB": 1, "structure_in_HSE06": "One Y lies on a 4-fold site of Al, with 5 N at 2.14 to 2.82 Å. One Zn lies on a 4-fold site of Al, with 4 N at 1.97 to 2.07 Å. Those two atoms are 3.03 Å apart.", "relaxation_energy_eV": {"HSE06": 0.57, "DD-r²SCAN": 0.66, "HISS": 0.73, "r²SCAN": 0.45}, "phonon_energy_meV": {"HSE06": 35, "DD-r²SCAN": 36, "HISS": 38, "r²SCAN": 35}, "Huang_Rhys_factor": {"HSE06": 12.0, "DD-r²SCAN": 14.0, "HISS": 16.0, "r²SCAN": 9.0}}, {"charge": -1, "net_spin_μB": 0, "structure_in_HSE06": "One Y lies on a 4-fold site of Al, with 5 N at 2.11 to 2.86 Å. One Zn lies on a 4-fold site of Al, with 4 N at 2.00 to 2.06 Å. Those two atoms are 3.02 Å apart.", "relaxation_energy_eV": {"HSE06": 0.64, "DD-r²SCAN": 0.73, "HISS": 0.8, "r²SCAN": 0.51}, "phonon_energy_meV": {"HSE06": 38, "DD-r²SCAN": 39, "HISS": 40, "r²SCAN": 38}, "Huang_Rhys_factor": {"HSE06": 13.0, "DD-r²SCAN": 15.0, "HISS": 17.0, "r²SCAN": 9.9}}], "electron_capture": {"reaction": "Y_Al–Zn_Al(0) + e⁻ → Y_Al–Zn_Al(-1)", "centre": "neutral", "energy_released_eV": {"HSE06": 4.51, "DD-r²SCAN": 5.06, "HISS": 5.15, "r²SCAN": 4.16}, "barrier_on_the_curves_eV": {"HSE06": "over 2.5", "DD-r²SCAN": "over 2.5", "HISS": "over 2.5", "r²SCAN": "over 2.5"}, "Marcus's_barrier_eV": {"HSE06": "over 2.5", "DD-r²SCAN": "over 2.5", "HISS": "over 2.5", "r²SCAN": "over 2.5"}, "emitted_light_eV": {"HSE06": 3.87, "DD-r²SCAN": 4.32, "HISS": 4.35, "r²SCAN": 3.65}, "its_width_at_0_K_eV": {"HSE06": 0.47, "DD-r²SCAN": 0.49, "HISS": 0.51, "r²SCAN": 0.44}, "absorbed_light_that_frees_the_carrier_eV": {"HSE06": 5.08, "DD-r²SCAN": 5.72, "HISS": 5.88, "r²SCAN": 4.61}, "doubts_on_the_cross_section": "In HSE06 the capture releases over three times its relaxation energy, where one vibration gives far too little, and other routes usually take over.", "direct_multiphonon_cross_section_at_300_K_cm²": {"HSE06": "under 1e-24", "DD-r²SCAN": "under 1e-24", "HISS": "under 1e-24", "r²SCAN": "under 1e-24"}, "in_HSE06": {"coupling_eV_per_u½Å": 0.014, "coupling_taken_at": "Y_Al–Zn_Al(-1)", "Sommerfeld_factor_at_300_K": 1.0}}, "hole_capture": {"reaction": "Y_Al–Zn_Al(-1) + h⁺ → Y_Al–Zn_Al(0)", "centre": "attractive", "energy_released_eV": {"HSE06": 1.08, "DD-r²SCAN": 1.59, "HISS": 1.47, "r²SCAN": 0.75}, "barrier_rests_on_an_extended_curve_in": "DD-r²SCAN", "barrier_on_the_curves_eV": {"r²SCAN": 0.06}, "Marcus's_barrier_eV": {"HSE06": 0.09, "DD-r²SCAN": 0.29, "HISS": 0.16, "r²SCAN": 0.04}, "emitted_light_eV": {"HSE06": 0.51, "DD-r²SCAN": 0.93, "HISS": 0.74, "r²SCAN": 0.3}, "its_width_at_0_K_eV": {"DD-r²SCAN": 0.45, "HISS": 0.47}, "absorbed_light_that_frees_the_carrier_eV": {"HSE06": 1.72, "DD-r²SCAN": 2.32, "HISS": 2.27, "r²SCAN": 1.26}, "doubts_on_the_cross_section": "With the coupling at Y_Al–Zn_Al(-1) instead, HSE06 gives 2.1e-15 cm². A value over 2.7e-14 cm² passes what s-wave scattering allows at 300 K, so it only shows that the capture is very fast.", "direct_multiphonon_cross_section_at_300_K_cm²": {"HSE06": 5.1e-14, "DD-r²SCAN": 7.3e-16, "HISS": 1e-14, "r²SCAN": 1.8e-13}, "its_range_among_the_hybrids_in_decades": 1.8, "in_HSE06": {"coupling_eV_per_u½Å": 0.067, "coupling_taken_at": "Y_Al–Zn_Al(0)", "Sommerfeld_factor_at_300_K": 16.0, "coefficient_at_300_K_cm³_per_s": 4.8e-07, "cross_section_cm²": {"150 K": 7.8e-14, "450 K": 4.7e-14}, "its_activation_energy_near_300_K_eV": -0.01}}, "agreement_between_methods": {"the_level_lies": {"in the gap's lower half": "HSE06, DD-r²SCAN, HISS and r²SCAN"}, "the_lower_barrier_on_the_curves_is": {"the hole's": "HSE06, DD-r²SCAN, HISS and r²SCAN"}, "the_electron's_capture_is": {"inverted": "HSE06, DD-r²SCAN, HISS and r²SCAN"}, "the_hole's_capture_is": {"inverted": "HSE06, DD-r²SCAN, HISS and r²SCAN"}, "range_of_λ_among_the_hybrids_as_percent_of_its_mean": 23}, "atoms_in_HSE06": {"orbital_that_takes_the_carrier": "By Löwdin's projections at x = 0.5 and one k-point, which can make like atoms differ, it has 50% on N4 (mostly p), 8% on N1 (mostly p), 7% on N2 (mostly p) and 6% on Y1 (mostly d), and 3% on the half of the atoms that is furthest from the defect.", "bonds_and_near_distances_that_change_most_Å_from_0_to_-1": ["N4–Y1 2.172 → 2.108", "Al2–N4 1.866 → 1.807", "N4–Zn1 2.071 → 2.012", "N4–Al1 1.865 → 1.806", "N3–Zn1 2.007 → 2.061", "N3–Y1 2.822 → 2.862"], "columns": "atom | place at x = 0, in Å from the defect's middle | move to x = 1, in Å | moments at x = 0 and 1, in μB | Bader charges likewise", "nearest_atoms": ["Y1 | -0.77 0.45 1.22 | -0.06 0.03 0.04 | 0.06 0.00 | 2.01 1.99", "Zn1 | 0.77 -0.45 -1.22 | 0.02 -0.01 0.12 | 0.05 0.00 | 1.10 1.09", "N1 | 2.40 0.55 -1.70 | 0.00 0.00 -0.02 | 0.06 0.00 | -2.26 -2.32", "N2 | 0.73 -2.36 -1.70 | 0.00 0.00 -0.02 | 0.06 0.00 | -2.26 -2.32", "N3 | -0.94 0.55 -1.59 | -0.01 0.00 -0.01 | 0.01 0.00 | -2.29 -2.32", "N4 | 1.07 -0.63 0.82 | -0.11 0.06 0.08 | 0.55 0.00 | -1.73 -2.17", "N5 | -2.60 -0.55 0.73 | -0.03 -0.03 -0.01 | 0.01 0.00 | -2.33 -2.36", "N6 | -0.83 2.54 0.74 | 0.01 0.04 -0.01 | 0.01 0.00 | -2.33 -2.36", "N7 | -0.82 0.47 3.45 | -0.01 0.01 0.05 | 0.00 0.00 | -2.37 -2.38", "Al1 | 2.43 0.50 1.44 | -0.07 -0.04 -0.01 | 0.02 0.00 | 2.48 2.48", "Al2 | 0.79 -2.36 1.43 | -0.01 0.08 -0.01 | 0.02 0.00 | 2.48 2.48"]}, "curves_in_HSE06": {"columns": "x | Q in u½Å | the cell's energy in eV above its own minimum, of Y_Al–Zn_Al(0) | of Y_Al–Zn_Al(-1). Brackets mark a point that the curve leaves out, as one charge's electrons are changing their state there or before it, and a dash one that wasn't obtained.", "points": ["-2.58 | -4.19 | 2.593 | 5.204", "-1.89 | -3.07 | 1.397 | 3.477", "-1.24 | -2.01 | 0.601 | 2.135", "-0.61 | -0.98 | 0.143 | 1.120", "0.00 | 0.00 | 0.000 | 0.442", "0.25 | 0.41 | 0.024 | 0.250", "0.50 | 0.81 | 0.095 | 0.112", "0.75 | 1.22 | 0.212 | 0.028", "1.00 | 1.62 | 0.371 | 0.000", "1.56 | 2.53 | 0.851 | 0.142", "2.15 | 3.49 | (1.460) | 0.603", "2.74 | 4.46 | – | 1.401", "3.37 | 5.47 | – | 2.601"]}, "host_crystal": {"primitive_cell_Å": ["3.1071 0.0000 0.0000", "-1.5536 2.6908 0.0000", "0.0000 0.0000 4.9789"], "supercell_matrix": [[-4, 0, 0], [1, -2, 2], [2, 5, 0]], "nearest_image_Å": 12.4, "means_over_directions_in_r²SCAN": {"optical_permittivity": 4.24, "static_permittivity": 8.23, "mean_longitudinal_optical_phonon_meV": 113}, "masses_of_one_band_and_valley_in_HSE06": {"electron": {"density_of_states": 0.3, "harmonic_mean": 0.3}, "hole": {"density_of_states": 1.6, "harmonic_mean": 0.64}}}, "run_times": ["HSE06 relaxation and search for lower electronic states in our DFT code, 3 runs (160 atoms): 16 to 26 s each on one H100.", "HSE06 in our DFT code: both charges' relaxations, the points of both curves, and the searches for lower electronic states (160 atoms): 170 s on one H100.", "HSE06 relaxation of the perfect supercell, and band edges in the primitive cell, in our DFT code (160 atoms): 16 s on one H200.", "HSE06 electron–phonon couplings with the band edges in our DFT code (160 atoms): 95 s on one H100.", "DD-r²SCAN in our DFT code: both charges' relaxations, the points of both curves, and the searches for lower electronic states (160 atoms): 186 s on one H100.", "DD-r²SCAN relaxation of the perfect supercell, and band edges in the primitive cell, in our DFT code (160 atoms): 17 s on one H200.", "HISS in our DFT code: both charges' relaxations, the points of both curves, and the searches for lower electronic states (160 atoms): 224 s on one H100.", "HISS relaxation of the perfect supercell, and band edges in the primitive cell, in our DFT code (160 atoms): 34 s on one H200.", "r²SCAN in our DFT code: both charges' relaxations, the points of both curves, and the searches for lower electronic states (160 atoms): 560 s on 32 vCPUs (AMD EPYC 9755).", "r²SCAN relaxation of the perfect supercell, and band edges in the primitive cell, in our DFT code (160 atoms): 12 s on one H200."]}